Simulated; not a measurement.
{"formula": "CaCrNpO6", "space_group": "C2/c", "property": "band gap", "method": {"name": "HSE06, without phonons or spin–orbit coupling", "program": "dft", "known_error": "We have no test on such magnets, and in our tests on four magnetic dioxides of actinides HSE06 missed the measured gap by 0.3 eV on average."}, "notes": ["The least direct gap is taken within one spin.", "HSE06's band edges were sought on its k-mesh, at points where the ground state's bands lie at or near their edges, and where its own levels pointed to a narrower gap. So a place that symmetry doesn't fix is usually taken from those bands, and is only rough.", "HSE06 can hold up moments and open a false gap in a compound that is really a metal, as many with one d electron or a mixed valence are.", "HSE06 with spin–orbit coupling isn't set up here for magnets.", "Spin–orbit coupling, which is left out, splits a partly filled f shell, and may change this gap markedly.", "Coordinates of k are in the reciprocal axes of the conventional cell.", "The remaining notes are on the crystal's structure and ground state.", "A partly filled 5f shell has several states in r²SCAN, and a calculation can end in one that is up to 0.1 eV per atom above the lowest, with another gap and another ranking of the magnetic orders. An order of the 5f electrons can distort a crystal far more here than it really does: in our tests it strained a cubic one by 3.5%.", "The ground state's moments on neptunium are the spins alone, without the orbital moments that spin–orbit coupling brings. The real moments on neptunium, and their order, may be quite different, or they may vanish.", "r²SCAN puts the filled 5f levels of neptunium too high and the empty ones too low, so the real gap may be much wider than r²SCAN's, as it was by 1.5 to 2 eV in our tests of three dioxides.", "r²SCAN can choose the wrong magnetic order, or give one to a crystal that really has none."], "caution": "The crystal's structure or ground state is in some doubt; see the notes after the results.", "values": {"band_gap_eV": 2.36, "gap_type": "indirect", "valence_top_at": "Γ", "conduction_bottom_at": "zone-boundary point k = (0, 1, 0)", "least_direct_gap_eV": 2.55, "least_direct_gap_at": "near k = (0, 0.5, 0)", "band_gap_with_spin_orbit_eV": null}, "structure": {"cell": {"a": 5.389, "b": 8.965, "c": 9.903, "beta": 91.3}, "sites": [["Ca", "4a", 0, 0, 0], ["Cr", "4e", 0, 0.3218, 0.25], ["Np", "4e", 0, 0.6663, 0.25], ["O", "8f", 0.1392, 0.4931, 0.3554], ["O", "8f", 0.1573, 0.1908, 0.3602], ["O", "8f", 0.1924, 0.1782, 0.8555]], "relaxed_in": "r²SCAN", "starting_structure": "a calculated one from the Alexandria database"}, "ground_state": {"method": "r²SCAN", "program": "dft", "energy_above_hull_meV_per_atom": 81, "band_gap_eV": 0.58, "band_gap_with_spin_orbit_eV": 0.57, "magnetic_order": "ferromagnetic", "kind_of_order_is_decided_in_this_method": false}, "notes_on_the_results": {"notes": ["Both edges belong to the majority spin.", "The remaining notes are on the crystal's structure and ground state.", "The crystal's relaxation began in space group P-31c with 18 atoms in the primitive cell, and didn't keep that symmetry.", "The magnetic order is undecided, since the lowest states are too close to rank with confidence.", "The gap depends on the order: in r²SCAN and on the same k-points, another state, with opposed spins and no net moment, has a gap that is 0.13 eV wider."]}, "run_times": {"this_property": ["HSE06 single point with band energies, 2 runs (18 atoms, 32 k-points, bands at 5 k-points, spin-polarised): 5.1 to 6.6 min each on 16 vCPUs (Intel Xeon).", "PBEsol+U single point, 2 runs (18 atoms, 12 k-points, spin-polarised): 20 to 28 s each on 4 vCPUs (Intel Xeon).", "PBEsol+U search for the lowest filling of the orbitals (18 atoms, 12 k-points, spin-polarised, light settings): 91 s on 4 vCPUs (Intel Xeon).", "Together these used 3.3 vCPU-hours."]}}